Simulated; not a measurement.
{"formula": "Hf6Zr2N", "space_group": "Fm-3m", "property": "relaxed structure and formation energy", "method": {"name": "r²SCAN", "program": "dft", "known_error": "On alloys and other crystals with few anions or none in our tests, it missed measured formation enthalpies by 0.05 eV per atom and volumes by 1.5% on average. Its competing phases and elements may have used one too. Put on one zero, their energies agreed within 0.13 meV per atom in nine of ten, but about one magnetic run in fifty ended in another state."}, "notes": ["A learned potential took the relaxation's first steps, and DFT finished it. No distortion of lower symmetry was looked for, except any that an order of spins or orbitals brings, so the crystal may be unstable against one.", "The values with spin–orbit coupling rest on a further run, with no atom moved. All the others leave it out.", "The hull is built from a list of measured and predicted phases of these elements, in the same method. Most of those were relaxed by a learned potential and then loosely by DFT, which in a few left the potential's cell as it was.", "In our tests the cohesive energies of 22 transition metals missed by 0.4 eV per atom on average, and a compound carries its elements' errors in proportion.", "The states at the Fermi level are averaged over about 0.1 eV.", "The formation energy is relative to hcp Hf, ω-Zr (lower in r²SCAN than its usual form) and N₂ molecules.", "Our list of phases has no other structure of this formula, so none was compared."], "values": {"formation_energy_eV_per_atom": -0.386, "energy_above_hull_meV_per_atom": 97, "cohesive_energy_eV_per_atom": 6.42, "band_gap_eV": 0.0, "states_at_fermi_level_per_eV_per_atom": 0.95, "unenhanced_sommerfeld_coefficient_mJ_per_K2_per_mol_of_atoms": 2.25, "density_g_per_cm3": 11.51, "volume_Å3_per_atom": 20.32, "magnetic_order": "none", "formation_energy_with_spin_orbit_eV_per_atom": -0.387, "band_gap_with_spin_orbit_eV": 0.0, "states_at_fermi_level_with_spin_orbit_per_eV_per_atom": 0.98, "dimensions_of_bonding": 3, "is_polar": false, "nearest_neighbours_Å": {"Hf–N": 2.26, "Hf–Zr": 3.19}, "neighbours": {"Hf": "1 N at 2.26 Å, 8 Hf (4 at 3.18 and 4 at 3.19 Å) and 4 Zr at 3.19 Å", "Zr": "12 Hf at 3.19 Å [cuboctahedron]", "N": "6 Hf at 2.26 Å [NHf₆ octahedron]"}, "lowest_mixture_of_other_formulas": [{"formula": "Hf6N", "space_group": "P-31c", "share_of_atoms": 0.518, "formation_energy_eV_per_atom": -0.611, "structure_is_from": "OQMD"}, {"formula": "HfZr2", "space_group": "P6/mmm", "share_of_atoms": 0.333, "formation_energy_eV_per_atom": -0.03, "structure_is_from": "OQMD"}, {"formula": "Hf3N", "space_group": "P6_322", "share_of_atoms": 0.148, "formation_energy_eV_per_atom": -1.051, "structure_is_from": "Alexandria"}], "energy_above_that_mixture_meV_per_atom": 97}, "structure": {"cell": {"a": 9.01}, "sites": [["Hf", "24e", 0.2503, 0, 0], ["Zr", "8c", 0.25, 0.25, 0.25], ["N", "4a", 0, 0, 0]], "relaxed_in": "r²SCAN", "before_relaxation": {"source": "a calculated one from the Alexandria database", "space_group": "Fm-3m", "cell": {"a": 9.017}, "sites": [["Hf", "24e", 0.2504, 0, 0], ["Zr", "8c", 0.25, 0.25, 0.25], ["N", "4a", 0, 0, 0]]}}, "notes_on_the_results": {"notes": ["No lower state came from starting with parallel or opposed spins."]}, "run_times": {"relaxation_and_ground_state": ["The learned potential PET-MAD, first guess at the structure, which DFT may not use (9 atoms): 10 s on 4 vCPUs (AMD EPYC).", "r²SCAN single point, 10 runs (9 atoms): from 10 s (6×6×6 k-mesh, light settings) to 44 s (6×6×6 k-mesh, spin-polarised, light settings) on 4 vCPUs (AMD EPYC), summing to 3.2 min.", "r²SCAN single point, 4 runs (18 atoms, 108 k-points, spin-polarised, light settings): 12 to 22 s each on 16 vCPUs (AMD EPYC), summing to 68 s.", "r²SCAN relaxation (9 atoms, 6×6×6 k-mesh, 5 steps): 16 s on 4 vCPUs (AMD EPYC).", "r²SCAN single point with band energies (9 atoms, 6×6×6 k-mesh, bands at 68 k-points): 16 s on 4 vCPUs (AMD EPYC).", "r²SCAN single point with density of states (9 atoms, 5×5×5 k-mesh, 10×10×10 k-mesh for the density of states): 13 s on 4 vCPUs (AMD EPYC).", "r²SCAN+SOC single point with density of states (9 atoms, 5×5×5 k-mesh, 10×10×10 k-mesh for the density of states): 14 s on 16 vCPUs (AMD EPYC).", "Together these used 38 vCPU-minutes."]}}